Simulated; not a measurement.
{"formula": "SbI3", "space_group": "R-3", "property": "a U for most anions' p and metals' d shells, and the gap", "method": {"name": "ACBN0, starting from the crystal as relaxed in r²SCAN+rVV10", "program": "Octopus 16.4; Quantum ESPRESSO 7.5", "run_in": "PBEsol+U by ACBN0", "as_run": ["Octopus calculated a U, less its J, for each shell below, from its own orbitals and occupations by ACBN0, self-consistently in PBEsol, without spin or spin–orbit coupling and with no atom moved."], "by_quantity": ["band gap: PBEsol with ACBN0's U's"], "in_general": "ACBN0 gives most anions' p shells and most metals' filled or filling d shells a U, from their Hartree–Fock energy, self-consistently in PBEsol without spin–orbit coupling. Its orbitals aren't orthogonalised, which can change gaps by 1 eV. A magnet starts from its ground state's order, and its orbitals' states aren't searched. On 67 crystals, four magnetic, our tests missed measured gaps by 0.5 eV on average, and by up to 2.4. Octopus calculates the U's and the bands, and Quantum ESPRESSO checks the gap with the same U's. Our own scripts read the gaps from them."}, "notes": ["Octopus calculated a U, less its J, for each shell below, from its own orbitals and occupations by ACBN0, self-consistently in PBEsol, without spin or spin–orbit coupling and with no atom moved.", "Hubbard U: Sb 4d 18.28 and I 5p 4.24 eV. No other shell gets one. A state counts towards a U by its share on that shell, so the U is smaller, often by half, where the shell's band mixes with another.", "The band edges were sought on the k-mesh, and at the ground state's own edges and nearest valleys."], "values": {"band_gap_by_ACBN0_in_eV": 2.64, "mean_U_of_the_most_electronegative_anion's_p_shell_by_ACBN0_in_eV": 4.2}, "structure": {"cell": {"a": 7.423, "c": 20.701}, "sites": [["Sb", "6c", 0, 0, 0.1683], ["I", "18f", 0.0057, 0.3366, 0.919]], "relaxed_in": "r²SCAN+rVV10", "starting_structure": "a measured one from the Crystallography Open Database"}, "notes_on_the_results": {"notes": ["Band gap: those U's give 2.64 eV (Quantum ESPRESSO, which checks it, gives 2.64 eV). It is direct. In plain PBEsol, on the same structure, the gap is 2.00 eV."]}, "run_times": {"this_calculation": ["Octopus, PBEsol ACBN0 self-consistent DFT+U ground state with a second run without U (8 atoms, 2×2×2 k-mesh, 44×48×44 real-space grid): 8.5 min on 16 vCPUs (AMD EPYC)."]}}